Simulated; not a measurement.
{"formula": "PrNiGe2", "space_group": "Cmcm", "property": "surface energy and work function", "of": {"face": "(0 1 0)", "termination": "Ge, with Pr at 1.09 Å beneath it as cut"}, "method": {"name": "r²SCAN on a slab", "program": "our DFT code", "known_error": "In our r²SCAN tests, work functions were 0.2 eV too low on average and up to 0.7 (37 faces of 16 crystals), and five elements' mean surface energies within 21% of measurement; compounds' are untested."}, "notes": ["The surface stress is rough: in our test on one face of a metal, it went from 0.8 to 1.9 N/m with the mesh and the thickness.", "The cut breaks 22.2 Pr–Ge (3.31 Å) and 11.1 Ge–Ge (2.56 Å) bonds per nm², for the two new faces together.", "The slab is bare and stoichiometric. A learned potential (PET-OMat) chose its cut and starting positions, from which r²SCAN relaxed it. A reconstruction may have been missed, and no other thickness was tried.", "The remaining notes are on the crystal's structure and ground state.", "Pr is calculated as trivalent, with its 4f electrons held in the core, so their moment and levels are left out. Its PAW file is pslibrary's, regenerated with an added f projector that was set by agreement with VASP."], "values": {"surface_energy_J_per_m2": 1.42, "work_function_eV": 4.53, "tensile_surface_stress_averaged_over_directions_N_per_m": 0.4, "outer_atoms_move_out_from_slab_middle_A": {"Ge": -0.15}}, "structure": {"cell": {"a": 4.27, "b": 16.732, "c": 4.214}, "sites": [["Pr", "4c", 0, 0.1083, 0.25], ["Ni", "4c", 0, 0.3172, 0.25], ["Ge", "4c", 0, 0.4568, 0.25], ["Ge", "4c", 0, 0.7497, 0.25]], "relaxed_in": "r²SCAN", "starting_structure": "a calculated one from the Materials Project", "slab": {"atoms": 16, "thickness_A": 16.7, "surface_cell": {"a": 4.21, "b": 4.27, "gamma": 90.0}}}, "ground_state": {"method": "r²SCAN", "program": "our DFT code", "energy_above_hull_meV_per_atom": 0, "magnetic_order_without_4f_moments": "none"}, "run_times": {"this_property": ["The learned potential PET-OMat, first guess at the structure, which DFT may not use (8 atoms): 8 s on 4 vCPUs (Intel Xeon).", "The learned potential PET-OMat, screening and relaxations of candidate slabs, 3 runs (at most 112 atoms): from 20 s (1 face) to 2.4 min (13 faces) on 16 vCPUs, summing to 3.2 min.", "Our DFT code, r²SCAN relaxation in a fixed cell, 3 runs (cell with vacuum): from 17 s (16 atoms, 81 k-points, 5 steps) to 67 s (32 atoms, 28 k-points, 6 steps) on 16 vCPUs (AMD EPYC), summing to 2.0 min.", "Our DFT code, r²SCAN single point, 6 runs: from 15 s (16 atoms, 169 k-points, cell with vacuum) to 63 s (32 atoms, 60 k-points, cell with vacuum) on 16 vCPUs (AMD EPYC), summing to 3.2 min.", "Together these used 2.2 vCPU-hours.", "These runs were for 3 cuts of its faces together."]}}